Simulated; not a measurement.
{"formula": "SrBiO2I", "space_group": "Cmcm", "property": "electric field gradients and quadrupole couplings", "method": {"name": "r²SCAN", "program": "dft", "known_error": "In our tests on 74 crystals, 83 quadrupole couplings of various elements lay typically 10% from the measured ones, and within 25% four times in five, though small ones can be far off."}, "notes": ["The gradients are for atoms at rest. Vzz is the tensor's principal value of largest size. A coupling is the size of eQVzz/h, for the isotope's tabulated quadrupole moment Q (Stone, IAEA, INDC(NDS)-0833, 2021, and for Bi arXiv:2503.19488). The gradients are calculated with harder PAW data than usual, which can change the gradients at elements other than Bi by about a tenth.", "Spin–orbit coupling is left out, which can move the gradients at and beside Bi and I. In our tests it moved some heavy elements' by next to nothing, and Bi's in Bi₂Se₃ by over half.", "The remaining notes are on the crystal's structure and ground state.", "With spin–orbit coupling a gap in r²SCAN is usually too narrow, so it needn't be nearer the real one than the gap without."], "caution": "Some of these results are doubtful; see the notes after them.", "values": {"sites": {"Sr": {"Vzz_1e21_V_per_m2": 4.81, "asymmetry": 0.42, "isotope": "87Sr", "quadrupole_coupling_size_MHz": 35.5, "highest_NQR_line_MHz": 5.82}, "Bi": {"Vzz_1e21_V_per_m2": -30.5, "asymmetry": 0.4, "Vzz_axis": "along b", "isotope": "209Bi", "quadrupole_coupling_size_MHz": 311, "highest_NQR_line_MHz": 51.2}, "O": {"Vzz_1e21_V_per_m2": 5.31, "asymmetry": 0.85, "isotope": "17O", "quadrupole_coupling_size_MHz": 3.29, "highest_NQR_line_MHz": 0.892}, "I": {"Vzz_1e21_V_per_m2": 4.31, "asymmetry": 0.06, "isotope": "127I", "quadrupole_coupling_size_MHz": 71.6, "highest_NQR_line_MHz": 21.5}}}, "structure": {"cell": {"a": 5.906, "b": 13.7, "c": 5.765}, "sites": [["Sr", "4c", 0, 0.093, 0.25], ["Bi", "4c", 0, 0.427, 0.25], ["O", "8e", 0.27, 0, 0], ["I", "4c", 0, 0.7558, 0.25]], "relaxed_in": "r²SCAN", "starting_structure": "a measured one from the Crystallography Open Database"}, "ground_state": {"method": "r²SCAN", "program": "dft", "energy_above_hull_meV_per_atom": 0, "magnetic_order": "none"}, "notes_on_the_results": {"notes": ["By Löwdin's projections, Bi's p orbital along the axis of Vzz holds 0.73 electrons, and the two across it 0.54 each on average. These counts move charge from anions to cations, so they compare only between sites with like neighbours, and to about 0.03 electron. In our tests an imbalance of under 0.2 electron followed the gradient poorly.", "Where the asymmetry is near 1, Vzz's sign and axis say little.", "The remaining notes are on the crystal's structure and ground state.", "Without spin–orbit coupling, a wide gap in r²SCAN of an oxide of Bi is typically within about 10% of the measured edge of absorption."]}, "run_times": {"this_property": ["r²SCAN single point with electric field gradients (10 atoms, 160 k-points, 800 eV cutoff): 24 s on 4 vCPUs (AMD EPYC).", "r²SCAN single point (10 atoms, 160 k-points): 14 s on 4 vCPUs (AMD EPYC).", "Together these used 2.5 vCPU-minutes."]}}